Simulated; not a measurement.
{"formula": "CoCu", "space_group": "R-3m", "property": "relaxed structure and formation energy", "method": {"name": "r²SCAN", "program": "dft", "known_error": "On magnetic metals in our tests, it missed measured formation enthalpies by 0.08 eV per atom and volumes by 2% on average. Its competing phases and elements may have used any of our builds. Put on one zero, their energies agreed within 0.13 meV per atom in nine of ten, but about one magnetic run in fifty ended in another state."}, "notes": ["A learned potential took the relaxation's first steps, and DFT finished it. No distortion of lower symmetry was looked for, except any that an order of spins or orbitals brings, so the crystal may be unstable against one.", "The hull is built from a list of measured and predicted phases of these elements, in the same method. Most of those were relaxed by a learned potential and then loosely by DFT, which in a few left the potential's cell as it was.", "In our tests the cohesive energies of 22 transition metals missed by 0.4 eV per atom on average, and a compound carries its elements' errors in proportion.", "The states at the Fermi level are averaged over about 0.1 eV.", "The formation energy is relative to ferromagnetic fcc Co (lower in r²SCAN than its usual form) and fcc Cu.", "r²SCAN puts the magnetic metals Cr, Fe and Co too low in energy beside many of their compounds, so one that has been made can seem unstable, most of all where that element is among its competing phases. In our tests, the formation energies of CoSb, Co₂P, Zr₂Co, HfCo₂, FeGe, FeSi and Cr₃Si lay about 0.1 to 0.2 eV per atom above measured ones, but those of Pt's alloys with Cr or Fe (CrPt₃, FePt, FePt₃ and Fe₃Pt) lay about as far below.", "r²SCAN can give a metal moments that are too large, or that the real one lacks, and can choose the wrong order."], "caution": "Some of these results are doubtful; see the notes after them.", "structure": {"cell": {"a": 2.491, "c": 24.732}, "sites": [["Co", "6c", 0, 0, 0.1275], ["Cu", "6c", 0, 0, 0.3756]], "relaxed_in": "r²SCAN", "before_relaxation": {"source": "a calculated one from the Open Quantum Materials Database", "space_group": "R-3m", "cell": {"a": 2.509, "c": 24.866}, "sites": [["Co", "6c", 0, 0, 0.1278], ["Cu", "6c", 0, 0, 0.3759]]}}, "values": {"formation_energy_eV_per_atom": 0.07, "energy_above_hull_meV_per_atom": 70, "cohesive_energy_eV_per_atom": 4.24, "band_gap_eV": 0.0, "states_at_fermi_level_per_eV_per_atom": 0.46, "unenhanced_sommerfeld_coefficient_mJ_per_K2_per_mol_of_atoms": 1.09, "density_g_per_cm3": 9.18, "volume_Å3_per_atom": 11.07, "magnetic_order": "antiferromagnetic", "kind_of_order_is_decided_in_this_method": false, "net_moment_μB_per_formula_unit": 0.0, "dimensions_of_bonding": 3, "is_polar": false, "nearest_neighbours_Å": {"Co–Co": 2.41, "Cu–Cu": 2.49}, "neighbours": {"Co": "9 Co (3 at 2.41 and 6 at 2.49 Å) and 3 Cu at 2.55 Å [cuboctahedron]", "Cu": "9 Cu (6 at 2.49 and 3 at 2.54 Å) and 3 Co at 2.55 Å [cuboctahedron]"}, "lowest_mixture_of_other_formulas": [{"formula": "Co", "share_of_atoms": 0.5}, {"formula": "Cu", "share_of_atoms": 0.5}], "energy_above_that_mixture_meV_per_atom": 70}, "notes_on_the_results": {"notes": ["Another structure of this formula, one from OQMD in space group P3m1, lies 28 meV per atom below the crystal. That structure has a formation energy of 0.042 eV per atom and 11.1 Å³ per atom, and is listed with 8 atoms in its primitive cell. On its own mesh of k-points, that structure's gap is zero in r²SCAN.", "The magnetic order is undecided, since the lowest states are too close to rank with confidence."]}, "run_times": {"relaxation_and_ground_state": ["The learned potential PET-OMat, first guess at the structure, which DFT may not use (4 atoms): 10 s on 4 vCPUs (AMD EPYC).", "r²SCAN single point, 6 runs: from 9 s (4 atoms, 1,024 k-points, light settings) to 30 s (8 atoms, 512 k-points, spin-polarised, light settings) on 4 vCPUs (Intel Xeon), summing to 98 s.", "r²SCAN single point, 8 runs (spin-polarised): from 10 s (8 atoms, 512 k-points, light settings) to 48 s (16 atoms, 256 k-points, light settings) on 16 vCPUs, summing to 3.6 min.", "r²SCAN relaxation, 2 runs (4 atoms, 1,024 k-points, spin-polarised, 6 steps): 32 to 34 s each on 4 vCPUs (Intel Xeon).", "r²SCAN relaxation, 4 runs (spin-polarised): from 10 s (8 atoms, 432 k-points, 6 steps) to 77 s (4 atoms, 5,400 k-points, 8 steps) on 16 vCPUs, summing to 2.5 min.", "r²SCAN single point with band energies (8 atoms, 2,700 k-points, bands at 266 k-points, spin-polarised): 29 s on 16 vCPUs (Intel Xeon).", "Together these used 1.9 vCPU-hours."]}}